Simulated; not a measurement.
{"film": "Ir", "face": "Ir(211)", "precursor": "IrF6", "co_reactants": ["B2H6"], "about": "A calculated cycle of thermal atomic layer deposition (ALD), in growth on one face of the film itself, so it says nothing of nucleation on another material. Its values are calculated, and use a measurement only where they say so. The precursor and the process may never have been tried, and volatility wasn't calculated. * marks an adsorbed species, (g) a gas and (s) a solid. Formulas show which atoms are joined, and no multiple bonds.", "caveat": "In rev-vdW-DF2's tests of this slab with Cl, CO and an adatom, a finer k-mesh than the energies' moved an energy of adsorption by up to 0.008 eV (0.4%), a wider cell (where the site was the same) by 0.009 eV (0.5%), and more held layers by 0.02 eV (1.2%), where the percentages are of those energies' mean size.", "series": ["Thermal ALD on Ir(211) with B2H6, in which the metal's precursor changes", "Thermal ALD on Ir(211) from IrF6, in which the co-reactant changes", "Thermal ALD from IrF6 and B2H6, in which the film or its face changes"], "conditions": "IrF6 at 10 Pa for 2 s, then B2H6 at 100 Pa for 10 s, each followed by 5 s in vacuum. Single BH3 units are in equilibrium with larger molecules, which are taken to land as such units with no barrier.", "method": {"slab": "The slab was cut from the crystal at rev-vdW-DF2's lattice (a = 3.859 Å), and is 8.5 Å thick, with its lowest 50% of atoms held. It has (111) terraces three atoms wide, between (100) steps.", "dft": "Plane-wave PAW DFT in our DFT code. Each adsorbed fragment and each step was calculated alone on a slab about 11 to 14 Å wide. Learned potentials proposed poses and paths, and rev-vdW-DF2 gave the structures and the adsorbates' harmonic vibrations. r²SCAN+rVV10, optB88-vdW and RPBE are single points on those. optB88-vdW is close kin to rev-vdW-DF2, so their agreement shows little. RPBE has no dispersion, and can leave a molecule unbound on those structures, which acts as a false barrier to its landing, so its kinetics means little for bulky precursors.", "network": "The steps were listed by rule: the loss of each ligand, the scissions of small fragments, chosen transfers of H and of ligands, and the ways to volatile products. A step outside that list may be faster. A metal complex or silane that any of our cycles doses is taken only in the pose in which it lands, even where a step makes it on the face. Some have a form that is lower by 0.2 to about 2 eV, so such a step can be far too slow.", "rates": "Harmonic transition-state theory, on the adsorbates' own modes less a saddle's lowest, with those under 50 cm⁻¹ raised to that, and ideal gases with their full entropy. There's no tunnelling, and equivalent paths count once. Diffusion and a molecule's landing in its adsorbed state are assumed to have no barrier. An atom joins or leaves a solid, with no barrier, as a bare adatom. On a flat face a lone one usually lies well above the solid, so the last ligand may leave more easily at a real step or island. A metal atom can also do so with one of the face's O, as at a kink, and in a further run with one halogen. Either can give etching, which may or may not be real. Where DFT's layers of a compound film's own elements, or of Al or Zn, gather into islands, atoms also pass straight between those and the solids, which can speed etching as well as growth, though a step's values are a lone adatom's. Other atoms first have to leave theirs.", "simulation": "Our own mean-field rate equations, with 15 sites a nm² and nothing fitted to measurements, ran from the clean face for up to 100 cycles. Residues can go on building up for thousands, so even a growth that isn't marked as still changing may later fall, or stop. By-products never return, one with a metal, Si or B but no C or H leaves no faster than its vapour pressure in that functional allows (where it isn't also a reactant, and the calculated solids and 100 Pa of O2 can make it up; RPBE's is often many powers of ten above the others', and can give false etching), and the face keeps its structure. In a cycle, residues stay on top and block the face, and a solid that their chemical potentials favour is only noted. The precursor was also run by itself, on the steps that all its cycles on this face share, and once more with its metal's carbides, nitrides, oxides and phosphides free to grow and one atomic layer of the film within reach. Any carbon of its own can also become graphite, with no barrier, in a third such run, and in no other. In those three its own O, and its N except on a nitride, are crowded as its other fragments are. No other solid has a surface of its own, so the model can miss the growth of an oxide that ends a real window. The cycles ended sooner only where they repeated exactly, or were very slow to integrate. Any others are marked as still changing if their deposit varied by over 5% plus 0.005 atoms a nm² in the last 30, unless they swing. A swing's mean can depend on the time steps. Si or B that nothing takes up stays adsorbed, so its dose limits itself by assumption. Bare foreign adatoms that are under 1e-20 a site name no solid, unless the face also holds islands of them, or bare carbon chains.", "crowding": "A fragment's binding weakens as in DFT's layers of it, or of one with the same two or more atoms other than H, and steeply beyond the densest, which a small cell can make too sharp for a large ligand. Any other, and NH3, is raised by the layer's spreading pressure times its van der Waals footprint, and if it's volatile by at most its binding. Any attraction in DFT's layers is left out, unless single atoms gather into islands. A gas with a calculated vapour pressure counts as volatile above 1e-4 Pa, a sharp switch that can itself start or stop the growth. Only this cycle's own layers lend their curves, so another cycle on this face may crowd the same fragment differently. A molecule that may lie on top of the layer takes almost no room, so one that evaporates slowly can pile up past a layer. A metal complex's saddle is raised as its reactants are, and any other by the mean of its two sides. There are no hydrogen bonds between unlike species, so NH3 and H2O are hindered too much. In 5678 of our rev-vdW-DF2 calculations of a fragment or a saddle in a layer of another, made after this rule was chosen, the mean rise was 0.52 eV, and 0.80 eV by this rule, whose mean error was 0.50 eV (77% of the rises' mean size). 40% of those layers were of O, CO, Cl or F, and 75% on pure metals. A full layer can jam, since a step's products need their whole size in it, which can give a false lack of growth. Growth can be very sensitive to those sizes: making one residue 7% smaller cut one cycle's a hundredfold, and giving fragments that differ only in H their own sizes, in place of one, moved some onsets by over 200 K, in several functionals alike. The model also assumes that H crowds only H, that bare metal atoms crowd only each other, that a co-reactant's own O, N, halogen, Si, B, Al or Zn species crowd only each other (but for O beside a halide or oxide precursor), and that all the rest crowd each other. In DFT's layers those groups do crowd each other. The assumption stands in for a real layer's defects and for reactions on top of it, so the groups' amounts can add up to more than a real face holds. One further run has a single group. B with one or two H or halogens and no layer of its own is assumed to be crowded as B is, since by its footprint a full layer of B could never leave."}, "checks_against_measurements": ["This model missed our pass mark against published processes (70% of each outcome right, and temperatures within 50 K, better than guessing their median and 75% in order). So did an earlier version, whose cases guided its changes. It ran at its own doses, on flat faces, and is fitted to no case, but wasn't built blind to any. Growth counted, self-limited or not, at any temperature that the paper tried, unless one foreign solid stayed favoured. The figures are rev-vdW-DF2's. Its new cases are too few for a pass. Of 6 processes that grew the metal, it grew it in 3, but all of those are just old cases with one more dose. In 6 that grew an oxide or a nitride, it grew no metal, but nothing else either. For 7 precursors, its temperatures of decomposition were a mean 219 K from the published ones (42% of the absolute temperature; +162 K with its sign), or 120 K (23%; +40 K) if their carbon can become graphite, against 85 K for guessing their median. Many of the published ones are only upper bounds, and one is disputed. On the old cases, which are no test of the changes, it grew the metal in 19 of the 24 that did (RPBE in 4, and rev-vdW-DF2 in 2 if every adsorbate crowds every other), and wrongly in 3 of the 11 that didn't. It was off by 78 K (16%; +58 K) in 18 lowest reported temperatures of growth, against 47 K for guessing, and by 267 K (50%; +255 K) in 8 of decomposition, or 126 K (24%; +37 K) with graphite, against 86 K. Temperatures outside 50 to 650 °C count as those ends, and without graphite 9 of the 15 precursors didn't decompose below 650 °C. Most of the processes that grew the metal burn the ligands of Ru, Rh or Ir, and none confirms the model's growth from a chloride, or of a silicide or an aluminide.", "Against the tabulated enthalpies of 26 whole reactions of 12 precursors (halides, carbonyls and RuO₄), for each molecule of precursor, the mean absolute error was 1.57 eV (47% of the mean size) in rev-vdW-DF2, 1.59 (47%) in r²SCAN+rVV10, 1.94 (57%) in optB88-vdW and 1.76 (52%) in RPBE. Every one was too far uphill in every method, so the methods' spread doesn't show this error. VASP repeated three of them in all but RPBE, and was a further 0.05 to 0.36 eV uphill (2% to 13% of the error). In rev-vdW-DF2, 93 differences between them of over 0.3 eV (5.1 on average) were 15% off, and 95% had the right sign. So rev-vdW-DF2 missed our pass mark (0.5 eV and 15%). For 3 that burn two precursors' ligands, the mean absolute error was 5.53 eV (8.9% of the mean size) in rev-vdW-DF2, 4.46 (7.1%) in r²SCAN+rVV10, 5.67 (9.1%) in optB88-vdW and 4.88 (7.8%) in RPBE. So rev-vdW-DF2 missed our pass mark (the same).", "Against 15 barriers of small molecules on Ru, Rh, Ir and NiAl, derived from measurements (three are those of functionals that match molecular beams, one of them RPBE), the mean absolute error was 0.41 eV (46% of the mean size) in rev-vdW-DF2, 0.50 (55%) in r²SCAN+rVV10, 0.35 (39%) in optB88-vdW and 0.16 (18%) in RPBE. On average rev-vdW-DF2 put the 7 from the gas 0.56 eV (77%) too low, the 5 splittings on the surface 0.29 eV (31%) too low and the 3 recombinations 0.28 eV (22%) too high. In rev-vdW-DF2, 29 differences between them of over 0.2 eV (0.87 on average) were 58% off, and 86% had the right sign. So rev-vdW-DF2 missed our pass mark (0.2 eV and 25%, with differences under 50% off and 85% right in sign). RPBE met it. Trends between faces are barely tested. No measured case had a halogen, a precursor or a large ligand, or was on Mo or a silicide.", "Against 9 binding energies of H, O and small molecules on Ru, Rh and Ir, derived from measurements, the mean absolute error was 0.33 eV (29% of the mean size) in rev-vdW-DF2, 0.49 (43%) in r²SCAN+rVV10, 0.33 (29%) in optB88-vdW and 0.29 (25%) in RPBE. In rev-vdW-DF2, all of them were too strong. RPBE's error is mostly that of NH₃ and two alkanes, which it binds too weakly or not at all. In rev-vdW-DF2, 7 differences between them of over 0.2 eV (0.61 on average) were 25% off, and 100% had the right sign. So rev-vdW-DF2 missed our pass mark (0.2 eV and 25%, with differences under 50% off and 85% right in sign). Trends between faces are barely tested. No measured case had a halogen, a precursor or a large ligand, or was on Mo or a compound."], "this_network": {"fragments": 22, "steps": {"with a saddle": 18, "with no saddle on their lowest proposed path": 5, "with an estimated top": 2, "dropped, since a fragment of theirs falls apart by itself": 3}, "layers": 4}, "how_steps_are_given": "Each functional's list is the reaction energy and the barrier (electronic, in eV), and log10 of the rate constant per second at 200, 300 and 400 °C. All are for the bare face, and count from reactants that lie apart, so crowding changes them. A rate is the constant times each reactant's coverage, and a landing's is for one site at its dose's pressure. The bonds and the prefactor are rev-vdW-DF2's, and the prefactor goes with the electronic barrier at 300 °C. The lists of fastest steps rank only scissions, chosen transfers and desorption, and not additions or most other reverse steps, which may be faster.", "cycle": {"simulation": "rev-vdW-DF2's at 125 °C", "outcome": "self-limited growth", "its last cycle's balance for each Ir atom, to two figures, without traces but with side reactions, which an endless supply of gas can make huge": "3.2 IrF6(g) + 1.5 B2H6(g) + 0.24 BH3(g) → Ir(s) + 2.2 IrF4(g) + 3.3 BF3(g) + 4.6 H2(g) + 0.69 HF(g)", "doubt": "For its gases to leave at 125 °C, the model's crowding has to weaken their binding: IrF4's by at least 1.8 eV. On a real face they may stay, or react in another way.", "route": "One closed route along that cycle's net flows, for one unit of Ir. Others run beside it, so its net reaction needn't be the balance.", "net": {"reaction": "IrF6(g) + B2H6(g) → Ir(s) + 2 BF3(g) + 3 H2(g)", "electronic energy, and free energy at 200, 300 and 400 °C with each gas at 1 bar, in eV": {"rev-vdW-DF2": [-12.25, -14.32, -14.69, -15.06], "r²SCAN+rVV10": [-12.34, -14.41, -14.78, -15.15], "optB88-vdW": [-12.12, -14.19, -14.56, -14.93], "RPBE": [-11.62, -13.69, -14.06, -14.43]}, "agreement": "The functionals agree on the sign at 300 °C, where they differ by up to 0.72 eV, or 5% of its mean size.", "by_other_methods": {"about": "Enthalpy at 298 K, partly from measurement. The gases and the solid's free atoms are in each method, in Gaussians, with rev-vdW-DF2's vibrations. The atoms condense by their elements' measured enthalpies of sublimation (CRC Handbook, 2000), and a compound forms from its elements in rev-vdW-DF2. It has no spin–orbit coupling, whose lowering of a heavy atom would put deposition further downhill. No rate or simulation uses it. Against the tabulated enthalpies of 12 reductions of gaseous halides and oxides by H₂, the mean absolute error was 0.46 eV (20% of the mean size) in ωB97M-V, 0.55 (23%) in ωB97M(2) and 0.35 (15%) in CCSD(T). So ωB97M-V missed our pass mark (0.5 eV and 15%). On the 26 reactions by which the slabs' methods were checked, the mean absolute error was 0.72 eV (21% of the mean size) in ωB97M-V, 0.85 (25%) in ωB97M(2) and 0.32 (9.4%) in CCSD(T). On the 3 that burn ligands, the mean absolute error was 1.68 eV (2.7% of the mean size) in ωB97M-V, 1.68 (2.7%) in ωB97M(2) and 0.32 (2.1%) in CCSD(T) (on the 1 that gave a value). No scored case had Rh or Ir.", "enthalpy_at_25_°C_eV": {"CCSD(T)": -14.66, "ωB97M-V": -14.25, "ωB97M(2)": -13.72}}}, "doses": [{"dose": "IrF6", "sum": "IrF6(g) + 2 B* → Ir(s) + 2 BF3(g)", "steps": [{"step": "IrF6(g) → IrF6*", "rev-vdW-DF2": [-2.92, 0.0, 3.7, 3.6, 3.6], "r²SCAN+rVV10": [-3.47, 0.0, 3.7, 3.6, 3.6], "optB88-vdW": [-3.07, 0.0, 3.7, 3.6, 3.6], "RPBE": [-1.76, 0.0, 3.7, 3.6, 3.6]}, {"step": "IrF6* → IrF5* + F*", "rev-vdW-DF2": [-1.56, 0.0, 12.4, 12.4, 12.4], "r²SCAN+rVV10": [-1.84, 0.0, 12.8, 12.7, 12.7], "optB88-vdW": [-1.53, 0.0, 12.5, 12.4, 12.4], "RPBE": [-1.09, 0.03, 12.0, 12.1, 12.1], "bonds_at_the_saddle": "Ir–F 2.19 Å", "log10_prefactor": 12.4}, {"step": "IrF5* → IrF4* + F*", "rev-vdW-DF2": [-0.74, 0.13, 11.6, 11.8, 12.0], "r²SCAN+rVV10": [-0.54, 0.23, 10.6, 11.0, 11.3], "optB88-vdW": [-0.77, 0.13, 11.7, 11.9, 12.1], "RPBE": [-1.2, 0.16, 11.3, 11.6, 11.8], "bonds_at_the_saddle": "Ir–F 2.46 Å", "log10_prefactor": 13.0}, {"step": "IrF4* → IrF3* + F*", "note": "Its lowest proposed path had no saddle. Any further barrier is the height of a pose on that path over the lowest one.", "rev-vdW-DF2": [-0.87, 0.0, 13.0, 13.1, 13.1], "r²SCAN+rVV10": [-1.01, 0.0, 13.0, 13.1, 13.1], "optB88-vdW": [-0.76, 0.0, 13.0, 13.1, 13.1], "RPBE": [-0.46, 0.07, 11.7, 11.8, 11.9], "log10_prefactor": 13.1}, {"step": "IrF3* → IrF2* + F*", "note": "Its lowest proposed path had no saddle. Any further barrier is the height of a pose on that path over the lowest one.", "rev-vdW-DF2": [-1.14, 0.0, 13.0, 13.1, 13.1], "r²SCAN+rVV10": [-1.22, 0.0, 13.0, 13.1, 13.1], "optB88-vdW": [-1.09, 0.0, 13.0, 13.1, 13.1], "RPBE": [-1.24, 0.0, 13.0, 13.1, 13.1], "log10_prefactor": 13.1}, {"step": "IrF2* → IrF* + F*", "note": "Its lowest proposed path had no saddle. Any further barrier is the height of a pose on that path over the lowest one.", "rev-vdW-DF2": [-0.81, 0.06, 12.8, 13.0, 13.1], "r²SCAN+rVV10": [-0.77, 0.19, 11.4, 11.8, 12.1], "optB88-vdW": [-0.79, 0.05, 12.9, 13.1, 13.1], "RPBE": [-0.89, 0.0, 13.0, 13.1, 13.1], "log10_prefactor": 13.5}, {"step": "IrF* → Ir* + F*", "rev-vdW-DF2": [0.41, 0.82, 3.8, 5.3, 6.3], "r²SCAN+rVV10": [0.34, 0.81, 3.9, 5.4, 6.4], "optB88-vdW": [0.38, 0.8, 4.0, 5.5, 6.5], "RPBE": [0.52, 0.88, 3.1, 4.8, 5.9], "bonds_at_the_saddle": "Ir–F 2.77 Å", "log10_prefactor": 12.5}, {"step": "B* + F* → BF*", "times": "2", "rev-vdW-DF2": [-0.95, 0.71, 5.2, 6.5, 7.4], "r²SCAN+rVV10": [-0.82, 0.83, 3.9, 5.5, 6.5], "optB88-vdW": [-0.99, 0.69, 5.4, 6.6, 7.5], "RPBE": [-0.98, 0.74, 4.9, 6.2, 7.2], "bonds_at_the_saddle": "B–F 2.38 Å", "log10_prefactor": 12.7}, {"step": "BF* + F* → BF2*", "times": "2", "rev-vdW-DF2": [-0.06, 0.8, 4.2, 5.7, 6.7], "r²SCAN+rVV10": [0.15, 0.91, 2.9, 4.6, 5.8], "optB88-vdW": [-0.18, 0.72, 5.0, 6.4, 7.3], "RPBE": [-0.21, 0.83, 3.8, 5.4, 6.5], "bonds_at_the_saddle": "B–F 2.07 Å", "log10_prefactor": 12.7}, {"step": "BF2* + F* → BF3*", "times": "2", "rev-vdW-DF2": [-0.08, 0.28, 9.3, 9.8, 10.2], "r²SCAN+rVV10": [0.06, 0.34, 8.6, 9.2, 9.7], "optB88-vdW": [-0.13, 0.27, 9.4, 9.9, 10.3], "RPBE": [-0.24, 0.28, 9.3, 9.8, 10.2], "bonds_at_the_saddle": "F–B 2.02 Å", "log10_prefactor": 12.3}, {"step": "BF3* → BF3(g)", "times": "2", "rev-vdW-DF2": [0.24, 0.24, 12.5, 12.8, 12.9], "r²SCAN+rVV10": [0.37, 0.37, 11.1, 11.6, 11.9], "optB88-vdW": [0.31, 0.31, 11.7, 12.1, 12.3], "RPBE": [-0.11, 0.0, 13.0, 13.1, 13.1], "log10_prefactor": 14.8}, {"step": "Ir* → Ir(s)", "reaction_energy_eV": {"rev-vdW-DF2": -0.52, "r²SCAN+rVV10": -0.51, "optB88-vdW": -0.49, "RPBE": -0.47}}]}, {"dose": "B2H6", "sum": "B2H6(g) → 3 H2(g) + 2 B*", "steps": [{"step": "B2H6(g) → 2 BH3*", "rev-vdW-DF2": [-2.86, 0.0, 5.2, 5.1, 5.1], "r²SCAN+rVV10": [-3.43, 0.0, 5.2, 5.1, 5.1], "optB88-vdW": [-2.48, 0.0, 5.2, 5.1, 5.1], "RPBE": [-1.77, 0.0, 5.2, 5.1, 5.1]}, {"step": "BH3* → BH2* + H*", "times": "2", "note": "Its lowest proposed path had no saddle. Any further barrier is the height of a pose on that path over the lowest one. In DFT further bonds parted beyond its top.", "rev-vdW-DF2": [-0.77, 0.0, 13.0, 13.1, 13.1], "r²SCAN+rVV10": [-0.91, 0.0, 13.0, 13.1, 13.1], "optB88-vdW": [-0.74, 0.0, 13.0, 13.1, 13.1], "RPBE": [-0.8, 0.0, 13.0, 13.1, 13.1], "log10_prefactor": 13.1}, {"step": "BH2* → BH* + H*", "times": "2", "rev-vdW-DF2": [-0.86, 0.04, 13.0, 13.1, 13.1], "r²SCAN+rVV10": [-0.9, 0.03, 13.0, 13.1, 13.1], "optB88-vdW": [-0.82, 0.04, 13.0, 13.1, 13.1], "RPBE": [-0.82, 0.04, 13.0, 13.1, 13.1], "bonds_at_the_saddle": "B–H 1.67 Å", "log10_prefactor": 13.4}, {"step": "BH* → B* + H*", "times": "2", "rev-vdW-DF2": [-0.45, 0.24, 10.9, 11.3, 11.6], "r²SCAN+rVV10": [-0.62, 0.23, 11.0, 11.4, 11.6], "optB88-vdW": [-0.36, 0.28, 10.5, 10.9, 11.3], "RPBE": [-0.4, 0.27, 10.6, 11.0, 11.3], "bonds_at_the_saddle": "B–H 1.26 Å", "log10_prefactor": 13.4}, {"step": "2 H* → H2*, with no saddle by assumption", "times": "3", "note": "Many starts of H2* fell apart as they relaxed on the learned potential PET-MAD, so the simulation lets it split and rejoin with no saddle, beside any path that has one. DFT didn't test that.", "reaction_energy_eV": {"rev-vdW-DF2": 1.48, "r²SCAN+rVV10": 1.76, "optB88-vdW": 1.35, "RPBE": 1.31}}, {"step": "H2* → H2(g)", "times": "3", "rev-vdW-DF2": [0.06, 0.06, 11.6, 11.6, 11.5], "r²SCAN+rVV10": [0.07, 0.07, 11.5, 11.5, 11.4], "optB88-vdW": [0.07, 0.07, 11.4, 11.4, 11.4], "RPBE": [-0.02, 0.0, 12.4, 12.2, 12.1], "log10_prefactor": 12.1}]}]}, "competing_reactions": {"fastest_steps_of_each_reactant_and_ligand": {"IrF6*": [{"step": "IrF6* → IrF5* + F*", "values": "as above"}, {"step": "IrF6* + BH2* → IrF5* + BH2F*", "note": "Its top is the highest of several saddles. In DFT further bonds parted beyond its top.", "rev-vdW-DF2": [-1.5, 0.46, 8.2, 9.0, 9.6], "r²SCAN+rVV10": [-1.62, 0.51, 7.7, 8.6, 9.3], "optB88-vdW": [-1.54, 0.4, 8.8, 9.6, 10.1], "RPBE": [-1.05, 0.51, 7.6, 8.6, 9.2], "bonds_at_the_saddle": "Ir–F 1.95 Å, F–B 2.39 Å", "log10_prefactor": 13.1}, {"step": "IrF6* + H* → IrF5* + HF*", "note": "Its top isn't a converged saddle, but is held where a learned potential's was.", "rev-vdW-DF2": [-0.71, 4.1, 5.9, 7.3], "r²SCAN+rVV10": [-0.79, 1.19, 2.8, 4.8, 6.3], "optB88-vdW": [-0.68, 1.09, 3.8, 5.7, 7.1], "RPBE": [-0.37, 1.34, 1.1, 3.5, 5.1], "log10_prefactor": 15.3}, {"step": "IrF6* → IrF6(g)", "rev-vdW-DF2": [2.92, 2.92, -14.2, -8.9, -5.2], "r²SCAN+rVV10": [3.47, 3.47, -20.0, -13.7, -9.3], "optB88-vdW": [3.07, 3.07, -15.7, -10.2, -6.3], "RPBE": [1.76, 1.76, -1.8, 1.3, 3.5], "log10_prefactor": 16.8}], "BH3*": [{"step": "BH3* → BH2* + H*", "values": "as above"}, {"step": "BH3* + F* → BH2* + HF*", "rev-vdW-DF2": [0.08, 0.67, 7.0, 8.2, 9.0], "r²SCAN+rVV10": [0.13, 0.76, 6.0, 7.3, 8.3], "optB88-vdW": [0.11, 0.64, 7.3, 8.4, 9.2], "RPBE": [-0.07, 0.58, 7.9, 8.9, 9.6], "bonds_at_the_saddle": "B–H 1.91 Å, H–F 1.34 Å", "log10_prefactor": 14.0}, {"step": "BH3* → BH3(g)", "rev-vdW-DF2": [2.45, 2.45, -9.8, -5.3, -2.1], "r²SCAN+rVV10": [2.79, 2.79, -13.4, -8.3, -4.6], "optB88-vdW": [2.2, 2.2, -7.2, -3.1, -0.2], "RPBE": [1.85, 1.85, -3.5, 0.0, 2.4], "log10_prefactor": 16.3}]}, "the_precursor_alone": {"about": "One dose and purge of the precursor on the clean face at 400 °C, in rev-vdW-DF2's simulation.", "gases_given_off_less_taken_up_per_nm2": {"IrF4(g)": 55000, "IrF6(g)": -37000, "IrF5(g)": 0.52}, "left_on_each_nm2": {"F*": 6.5, "IrF*": 1.5, "IrF2*": 0.18}, "doubt": "For its gases to leave at 400 °C, the model's crowding has to weaken their binding: IrF5's by at least 1.7 eV. On a real face they may stay, or react in another way.", "one_of_its_routes": "1/2 Ir(s) + IrF6(g) → 3/2 IrF4(g)", "steps": [{"step": "IrF6(g) → IrF6*", "values": "as above"}, {"step": "IrF6* → IrF5* + F*", "values": "as above"}, {"step": "IrF5* → IrF4* + F*", "values": "as above"}, {"step": "IrF4* → IrF4(g)", "times": "3/2", "rev-vdW-DF2": [3.29, 3.29, -17.4, -11.4, -7.3], "r²SCAN+rVV10": [3.53, 3.53, -19.9, -13.5, -9.0], "optB88-vdW": [3.38, 3.38, -18.3, -12.2, -7.9], "RPBE": [2.24, 2.24, -6.2, -2.2, 0.6], "log10_prefactor": 17.6}, {"step": "Ir(s) → Ir*", "times": "1/2", "reaction_energy_eV": {"rev-vdW-DF2": 0.52, "r²SCAN+rVV10": 0.51, "optB88-vdW": 0.49, "RPBE": 0.47}}, {"step": "Ir* + F* → IrF*", "times": "1/2", "rev-vdW-DF2": [-0.41, 0.42, 8.4, 9.2, 9.7], "r²SCAN+rVV10": [-0.34, 0.47, 7.8, 8.7, 9.3], "optB88-vdW": [-0.38, 0.41, 8.4, 9.2, 9.7], "RPBE": [-0.52, 0.36, 8.9, 9.6, 10.1], "bonds_at_the_saddle": "Ir–F 2.77 Å", "log10_prefactor": 12.8}, {"step": "IrF* + F* → IrF2*", "times": "1/2", "note": "Its lowest proposed path had no saddle. Any further barrier is the height of a pose on that path over the lowest one.", "rev-vdW-DF2": [0.81, 0.87, 3.9, 5.6, 6.8], "r²SCAN+rVV10": [0.77, 0.97, 2.9, 4.8, 6.1], "optB88-vdW": [0.79, 0.84, 4.2, 5.8, 6.9], "RPBE": [0.89, 0.89, 3.3, 5.0, 6.3], "log10_prefactor": 13.3}, {"step": "IrF2* + F* → IrF3*", "times": "1/2", "note": "Its lowest proposed path had no saddle. Any further barrier is the height of a pose on that path over the lowest one.", "rev-vdW-DF2": [1.14, 1.14, 0.5, 2.7, 4.3], "r²SCAN+rVV10": [1.22, 1.22, -0.4, 2.0, 3.6], "optB88-vdW": [1.09, 1.09, 1.1, 3.2, 4.7], "RPBE": [1.24, 1.24, -0.6, 1.8, 3.5], "log10_prefactor": 12.7}, {"step": "IrF3* + F* → IrF4*", "times": "1/2", "note": "Its lowest proposed path had no saddle. Any further barrier is the height of a pose on that path over the lowest one.", "rev-vdW-DF2": [0.87, 0.87, 3.6, 5.3, 6.5], "r²SCAN+rVV10": [1.01, 1.01, 2.0, 4.0, 5.4], "optB88-vdW": [0.76, 0.76, 4.7, 6.2, 7.3], "RPBE": [0.46, 0.53, 6.6, 7.6, 8.3], "log10_prefactor": 12.9}]}, "by_thermodynamics": {"about": "Each reactant's most favourable overall reaction by itself or with the film, whatever its rate, among the calculated solids and this network's gases, by rev-vdW-DF2's free energy at 300 °C.", "IrF6": "none", "B2H6": {"reaction": "2 Ir(s) + B2H6(g) → 2 IrB(s) + 3 H2(g)", "electronic energy, and free energy at 200, 300 and 400 °C with each gas at 1 bar, in eV": {"rev-vdW-DF2": [-0.9, -2.27, -2.48, -2.7], "r²SCAN+rVV10": [-0.87, -2.24, -2.45, -2.67], "optB88-vdW": [-0.77, -2.14, -2.35, -2.57], "RPBE": [-0.65, -2.02, -2.23, -2.45]}, "agreement": "The functionals agree on the sign at 300 °C, where they differ by up to 0.25 eV, or 11% of its mean size."}}, "decomposition_in_the_gas": {"method": "Single points in Gaussian bases in our DFT code, on PBE0-D3(BJ) structures, for the single steps that a search with the learned potential OrbMol-v2 found likeliest. Saddles have transition-state theory's rates, and bonds that break without one a ceiling, from rejoining at every collision. The rates are for 10 Pa of the vapour in 100 Pa of N2, and are forward ones alone, so less is lost where the products rejoin. Surfaces, chains and routes of several steps aren't counted, and can be far faster. Against 5 measured rates of silanes' and aluminium alkyls' eliminations at high pressure, the rates were off by a mean factor of 18.1 in ωB97M-V, 19.8 in PBE0-D3(BJ) and 86.0 in r²SCAN-D4. As free-energy barriers, in ωB97M-V, 8 differences between them of over 0.2 eV (0.68 on average) were 29% off, and 100% had the right sign. So ωB97M-V missed our pass mark (tenfold, with differences under 50% off and 85% right in sign). No transition metal's rate was checked, nor the slowing at low pressure. These rates aren't in the simulation.", "IrF6": {"fastest_at_400_°C": "IrF6 → IrF5 + F", "log10 of a ceiling on the calculated channels' forward rate per second at 200, 300 and 400 °C": {"ωB97M-V": [-12.5, -7.4, -4.0], "PBE0-D3(BJ)": [-14.9, -9.2, -5.4], "r²SCAN-D4": [-21.1, -14.2, -9.4], "ωB97M(2)": [-13.8, -8.3, -4.7], "CCSD(T)": [-13.4, -8.0, -4.5]}}, "B2H6": {"fastest_at_400_°C": "BH3 → BH + H2", "doubts": ["These are the rates of the route through single BH3 alone, and neither the vapour's rate nor a ceiling on it: at 300 °C it's mostly oligomers, which may decompose far faster by themselves.", "The splitting of B2H6 isn't counted as decomposition. In ωB97M-V, under 0.1% of the formula units in 10 Pa are single BH3 at 100 °C, and 12.3% at 400 °C. The total lacks their reactions with each other, and the oligomers' own channels."], "log10 of the calculated channels' forward rate per second at 200, 300 and 400 °C": {"ωB97M-V": [-31.9, -23.5, -17.6], "PBE0-D3(BJ)": [-34.6, -25.7, -19.4], "r²SCAN-D4": [-33.9, -25.1, -19.0], "ωB97M(2)": [-32.9, -24.3, -18.2], "CCSD(T)": [-30.6, -22.4, -16.6]}}}}, "simulated_growth": {"about": "Simulated every 25 °C. Growth is the metal's atoms a nm² in the last cycle, and counts from 0.15. It's unlimited, as in chemical vapour deposition, if it's over 30 or if a dose of the precursor by itself still deposits over a quarter as much after 200 to 1,900 s of it, on the shared steps, which lack any traps or routes that this cycle's add. That deposit may then still be changing, by tenfold or more. What one reactant deposits otherwise is named at about that share, and etching is a net loss of the metal. Such rates assume an endless supply of gas. Self-limited growth needn't be saturated, since the cycle may clear the residues that stop a reactant by itself. A window is where growth is self-limited, the metal's share of the deposit is within 9 at.% of the film's, the precursor doesn't go on depositing with its residues, and no foreign solid is named. One is named only if it's favoured at the end of every dose (in unlimited growth, of the precursor's), among the elements and the incomplete set of compounds, nearly all binary, that were calculated. The face also has to hold over one atom a nm² of each of its foreign elements, even if only in whole ligands, so a solid may be favoured within a window too. Of several, the one that gains most for each of its atoms is named, though another may be more stable. All four functionals put every checked deposition from a halide, a carbonyl or RuO4 too far uphill, by about half of its enthalpy's mean size, so a lack of growth, or etching, may be false even where they agree.", "doubt": "In the model all sites are alike, and each fragment and top has the best place that was found, so on this face every site can act as the step's edge, and the terraces have no paths of their own. IrF4 leaves as fast as its vapour pressure in the model allows at 50 to 75 °C in r²SCAN+rVV10; 50 °C in optB88-vdW. That rate is an upper bound, and the pressure can be several powers of ten off, so any etching, onset or end of growth there is unsure. Near or below the simulated amounts of B*, DFT's layers rebuild the face or react, so their saturation is unsure, and a real face may go on reacting.", "rev-vdW-DF2": {"outcomes": {"50 to 175 °C": "self-limited growth", "200 to 650 °C": "etching"}, "°C": [100, 150, 200, 250, 300, 350, 400], "Ir in a cycle": [6.2, 7.0, -35, -500, -2400, -7700, -18000], "Ir from the precursor alone": [0, 0, -47, -510, -2400, -7700, -18000]}, "r²SCAN+rVV10": {"outcomes": {"50 to 375 °C": "self-limited growth", "400 to 650 °C": "etching"}, "°C": [100, 150, 200, 250, 300, 350, 400], "Ir in a cycle": [5.1, 2.7, 6.2, 10, 13, 12, -36000], "Ir from the precursor alone": [0, 0, 0, 0, 0, -2.2, -36000]}, "optB88-vdW": {"outcomes": {"50 to 200 °C": "self-limited growth", "225 to 650 °C": "etching"}, "°C": [100, 150, 200, 250, 300, 350, 400], "Ir in a cycle": [6.2, 5.9, 5.8, -1200, -9300, -24000, -40000], "Ir from the precursor alone": [0, 0, -4.5, -1200, -9300, -25000, -40000]}, "RPBE": {"outcomes": {"50 to 650 °C": "etching"}, "°C": [100, 150, 200, 250, 300, 350, 400], "Ir in a cycle": [-440, -9000, -5300, -4600, -4500, -4400, -4400], "Ir from the precursor alone": [-450, -9000, -5400, -4700, -4500, -4500, -4400]}, "rev-vdW-DF2, if every adsorbate crowds every other": {"50 to 150 °C": "no growth of Ir, with solid B favoured", "175 °C": "self-limited growth", "200 to 225 °C": "etching", "250 to 650 °C": "no growth of Ir, with solid B favoured"}, "rev-vdW-DF2, if a metal atom can join or leave the film with one halogen, as at a kink": {"50 to 150 °C": "self-limited growth", "175 to 650 °C": "etching"}}, "one_simulated_cycle": {"about": "Cycle 3 of rev-vdW-DF2's simulation at 125 °C, on each nm². Only the largest amounts are given.", "doses": [{"dose": "IrF6", "gases_given_off_less_taken_up": {"IrF6(g)": -27, "BF3(g)": 24, "IrF4(g)": 19, "HF(g)": 5.3, "BHF2(g)": 0.18}, "left_after_its_purge": {"F*": 17}}, {"dose": "B2H6", "gases_given_off_less_taken_up": {"H2(g)": 38, "B2H6(g)": -13, "BF3(g)": 3.5, "BH3(g)": -2.0, "HF(g)": 0.51}, "left_after_its_purge": {"B*": 18, "BF*": 5.6, "H*": 5.5}}]}, "simulated_window_up_to_400_°C": {"rev-vdW-DF2": "50 to 175 °C", "r²SCAN+rVV10": "50 to 375 °C", "optB88-vdW": "50 to 200 °C", "RPBE": "none", "agreement": "The functionals disagree on whether there is one.", "rev-vdW-DF2, if every adsorbate crowds every other": "175 °C", "rev-vdW-DF2, if a metal atom can join or leave the film with one halogen, as at a kink": "50 to 150 °C", "caveat": "Within rev-vdW-DF2's window, a long dose of the precursor by itself favours solid IrF3. It might go on decomposing on that solid, which the model can't show, so a real window may end far lower.", "solids_within_a_cycle": "At 125 °C rev-vdW-DF2 favours solid B after B2H6, by 0.95 eV an atom. The model keeps such atoms on top, for another dose to remove, so a real film may be less pure, or that solid."}}